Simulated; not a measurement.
{"formula": "Fe3Si", "space_group": "R-3m", "property": "relaxed structure and ground state", "method": {"name": "PBE0", "program": "dft", "in_general": "The crystal is relaxed with density functional theory in a plane-wave PAW code, using PBE0, a hybrid functional with a quarter of exact exchange, with spin. DFT starts from a learned potential's guess (PET-MAD or PET-OMat) where that lies near the starting structure, and from the starting structure too where the guess goes far. A few collinear magnetic orders are tried wherever a moment survives, and the relaxation keeps the starting symmetry unless such an order lowers it. All this is at 0 K, for perfectly ordered crystals, without zero-point energy, spin–orbit coupling, a Hubbard U or long-range dispersion forces. Here r²SCAN relaxes each crystal first and searches its magnetic orders. PBE0 then relaxes it again on a coarser k-mesh, and its energy is corrected to the usual mesh by the change that r²SCAN shows between the two. In HSE06, where we tested it, that leaves an error of about 2 meV per atom in an insulator, and up to 20 in a metal. Where both functionals give a crystal no moments and a gap of over 0.15 eV, and r²SCAN shows that the coarser mesh displaces its structure, that is corrected in the same way.", "caveats": ["In a magnetic alloy or element, PBE0 has several states of the d orbitals, and one of lower symmetry may lie below this one. In our tests in HSE06 one did in four of eight such metals, by 0.04 to 0.21 eV per atom. Opposed spins can themselves lower the symmetry and reach such a state, so the difference between the two orders may be off by as much."]}, "notes": ["In a magnetic alloy or element, PBE0 has several states of the d orbitals, and one of lower symmetry may lie below this one. In our tests in HSE06 one did in four of eight such metals, by 0.04 to 0.21 eV per atom. Opposed spins can themselves lower the symmetry and reach such a state, so the difference between the two orders may be off by as much.", "PBE0 began from r²SCAN's result, and ran on a coarser k-mesh. Its energy is corrected to the usual mesh by the change that r²SCAN shows between the two, which in a metal leaves it uncertain by 5 to 20 meV per atom."], "structure": {"cell": {"a": 4.009, "c": 21.004}, "sites": [["Fe", "3a", 0, 0, 0], ["Fe", "3b", 0, 0, 0.5], ["Fe", "6c", 0, 0, 0.1249], ["Fe", "6c", 0, 0, 0.3751], ["Si", "6c", 0, 0, 0.2481]], "relaxed_in": "PBE0", "starting_structure": "a measured one from the Crystallography Open Database", "before_relaxation": {"space_group": "Fm-3m", "cell": {"a": 5.662}, "sites": [["Fe", "4a", 0, 0, 0], ["Fe", "8c", 0.25, 0.25, 0.25], ["Si", "4b", 0.5, 0.5, 0.5]]}}, "values": {"volume_Å3_per_atom": 12.18, "density_g_per_cm3": 6.67, "formation_energy_eV_per_atom": -0.134, "band_gap_eV": 0.0, "magnetic_order": "ferrimagnetic", "net_spin_moment_μB_per_formula_unit": 0.19, "largest_atomic_spin_moment_μB": 2.99}, "measured": ["Measured at an unlisted temperature, in space group Fm-3m: a = 5.662 Å (Buschow et al., Journal of Magnetism and Magnetic Materials, 1983; COD 9015475). The relaxed volume is 7.4% larger. The relaxed crystal is less symmetric than the measured one: its cell's shape differs by strains of up to 4.5%, and its atoms are displaced by up to 0.04 Å. The measured crystal has half as many atoms in its primitive cell."], "notes_on_the_results": {"notes": ["Relaxed Fe₃Si: space group R-3m, 8 atoms in the primitive cell, 12.18 Å³ per atom, 6.67 g/cm³", "The crystal began in space group Fm-3m with 4 atoms in the primitive cell, and lost some of that symmetry.", "Neighbours: Fe1 has 8 Fe (6 at 2.47 and 2 at 2.62 Å) and 6 Si at 2.93 Å. Fe2 has 8 Fe (6 at 2.47 and 2 at 2.62 Å) and 6 Si at 2.88 Å. Fe3 has 4 Si (3 at 2.46 and 1 at 2.59 Å) and 10 Fe (3 at 2.47, 1 at 2.62 and 6 at 2.90 Å). Fe4 has 10 Fe (3 at 2.47, 1 at 2.62 and 6 at 2.90 Å) and 4 Si (3 at 2.49 and 1 at 2.67 Å). Si has 14 Fe at 2.46 to 2.93 Å.", "Formation energy: −0.134 eV per atom, from ferromagnetic bcc Fe (space group Im-3m) and Si (space group Fd-3m).", "Magnetism: ferrimagnetic, with a net moment of 0.19 μB per formula unit (μ₀M = 0.044 T). Spins are parallel out to 2.47 Å, and opposed in all of the Fe1–Fe3 pairs at 2.62 Å and in all of the Fe2–Fe4 pairs at 2.62 Å. The moments within atomic spheres, whose radii are about 0.4 of each atom's shortest bond and so grow with it, are Fe2 −2.99, Fe1 2.99, Fe3 −2.63, Fe4 2.77 μB. r²SCAN searched the magnetic orders from 14 collinear starts, and its best with opposed spins was then relaxed in PBE0, as were parallel spins. In PBE0 it lies 42 meV per Fe below them, give or take 27 on these k-meshes. In r²SCAN itself, the best order with opposed spins lies 80 meV per Fe above parallel spins.", "r²SCAN had relaxed the crystal to 11.10 Å³ per atom.", "Band gap (PBE0): none, so it is a metal."]}, "run_times": {"this_calculation": ["r²SCAN single point, 22 runs: from 2 s (4 atoms, 9×9×9 k-mesh, light settings) to 42 s (16 atoms, 490 k-points, spin-polarised) on 4 vCPUs, summing to 3.5 min.", "r²SCAN relaxation, 4 runs (spin-polarised): from 10 s (8 atoms, 500 k-points, 6 steps) to 76 s (8 atoms, 400 k-points, 7 steps) on 4 vCPUs, summing to 2.1 min.", "r²SCAN relaxation (16 atoms, 210 k-points, spin-polarised, 9 steps): 27 s on 16 vCPUs (AMD EPYC).", "r²SCAN single point (4 atoms, 9×9×9 k-mesh, spin-polarised, light settings): 39 s on 4 vCPUs (Intel Xeon 6975P-C).", "PBE0 single point, 4 runs (spin-polarised): from 88 s (4 atoms, 8×8×8 k-mesh) to 5.0 min (8 atoms, 256 k-points) on 16 vCPUs (AMD EPYC), summing to 12 min.", "PBE0 relaxation, 3 runs (spin-polarised): from 3.0 min (4 atoms, 8×8×8 k-mesh, 4 steps) to 21 min (8 atoms, 256 k-points, 6 steps) on 16 vCPUs (AMD EPYC), summing to 36 min.", "Together these used 13 vCPU-hours."]}}